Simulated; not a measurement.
{"formula": "BiB3O6", "space_group": "C2", "property": "second-order optical susceptibility", "method": {"name": "r²SCAN perturbation theory to third order, for the electrons at low frequency with the ions held", "program": "The DFT code, with our own scripts for the figures over directions", "known_error": "In our tests on 17 crystals with gaps over 1.5 eV in r²SCAN, a main entry was typically 15% from the one measured with infrared light and at worst 3 times it, in NaNO₂, and small entries were far rougher."}, "notes": ["The response has local fields but no excitons, and keeps r²SCAN's own gap, which is about 4.6 eV on its k-mesh, though a mesh can miss the band edges.", "d is half of χ⁽²⁾, in Voigt's notation with x along a, y along b and z normal to both. Symmetry, and Kleinman's at low frequency, gives the entries that aren't listed, and all change sign in the inverted crystal.", "A powder's d is Kurtz and Perry's root mean square over orientations, which ignores phase matching. The largest d is a size, without its sign.", "Miller's ratio is the powder's d over the cube of the mean linear susceptibility.", "Where a cation has a lone pair, as Pb, Bi and Sn can, r²SCAN can greatly overstate the polar distortion, as it did in PbTiO₃ and Sn₂P₂S₆.", "The tests that give the known error had no compound of Bi.", "The values leave out spin–orbit coupling.", "The remaining notes are on the crystal's structure and ground state.", "A real form can lie above another if it is made at high pressure or temperature. DFT can also misrank two forms, as r²SCAN puts rutile above anatase, and hcp Co above bcc.", "With spin–orbit coupling a gap in r²SCAN is usually too narrow, so it needn't be nearer the real one than the gap without."], "values": {"powder_d_pm_per_V": 2.21, "largest_d_with_pump_and_harmonic_polarised_alike_pm_per_V": 3.67, "light_polarised_for_that_d": "at θ = 60° from z and φ = 51° from x", "d_pm_per_V": {"d14": -2.21, "d22": -2.18, "d16": -0.66, "d23": -0.34}, "refractive_indices_for_light_polarised": {"along b": 1.756, "at θ = 35° from z and φ = 0° from x": 1.775, "at θ = 55° from z and φ = 180° from x": 1.922}, "miller_ratio_pm_per_V": 0.179}, "measured": ["Measured: refractive index 1.919 (single crystal, greatest principal value).", "Measured: refractive index 1.8111 (at 589 nm, middle principal value).", "Measured: refractive index 1.9518 (at 589 nm, greatest principal value)."], "structure": {"cell": {"a": 7.09, "b": 5.079, "c": 6.546, "beta": 105.24}, "sites": [["Bi", "2a", 0, 0, 0], ["B", "2b", 0, 0.7148, 0.5], ["B", "4c", 0.2485, 0.5587, 0.3051], ["O", "4c", 0.0928, 0.8897, 0.6829], ["O", "4c", 0.1478, 0.5491, 0.4519], ["O", "4c", 0.2084, 0.7034, 0.1227]], "relaxed_in": "r²SCAN", "starting_structure": "a measured one from the Crystallography Open Database"}, "ground_state": {"method": "r²SCAN", "program": "dft", "energy_above_hull_meV_per_atom": 12, "magnetic_order": "none"}, "notes_on_the_results": {"notes": ["The remaining notes are on the crystal's structure and ground state.", "The crystal lies 12 meV per atom above another structure of this formula, one from the Materials Project in space group Pca2_1.", "Without spin–orbit coupling, a wide gap in r²SCAN of an oxide of Bi is typically within about 10% of the measured edge of absorption."]}, "run_times": {"this_property": ["r²SCAN DFPT Raman tensors and χ⁽²⁾ with their ground state (10 atoms, 48 k-points, 100-point k-mesh for the density and further k-points of its own for the field's response): 17 s on 16 vCPUs (AMD EPYC)."]}}